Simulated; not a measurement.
{"formula": "C16H14CuN8", "space_group": "P2_1/c", "property": "refractive index and optical absorption", "method": {"name": "r²SCAN+rVV10 by independent particles, moved to HSE06's gap, without excitons, local fields, phonons or spin–orbit coupling", "program": "dft", "known_error": "We have no test on magnets, and in our tests on 54 other crystals with direct gaps over 1.2 eV, it missed the refractive index measured below the gap by 3% on average."}, "notes": ["In a magnet one shift for all transitions is crude, and those within an ion's own shell, which colour many such crystals, are missing. Local fields, which are strong in a molecule or a molecular ion, would lower the index most along its bonds, and can halve the birefringence.", "The onsets share the error of HSE06's gap. In our tests on 44 magnetic insulators of 3d metals, HSE06 missed the measured gap, mostly an edge of absorption, by 0.7 eV on average, and was usually too wide.", "Coordinates of k are in the reciprocal axes of the conventional cell.", "The remaining notes are on the crystal's structure and ground state.", "Without a U, the gap in r²SCAN+rVV10 of a compound with moments on an open d shell can be several times too narrow.", "r²SCAN+rVV10 can choose the wrong magnetic order, or give one to a crystal that really has none."], "caution": "The crystal's structure or ground state is in some doubt; see the notes after the results.", "structure": {"cell": {"a": 5.28, "b": 8.439, "c": 15.805, "beta": 94.48}, "sites": [["Cu", "2a", 0, 0, 0], ["C", "4e", 0.0097, 0.1063, 0.1838], ["C", "4e", 0.0855, 0.6138, 0.2369], ["C", "4e", 0.208, 0.5903, 0.9277], ["C", "4e", 0.2968, 0.5235, 0.2212], ["C", "4e", 0.3084, 0.0692, 0.8641], ["C", "4e", 0.4098, 0.0701, 0.7856], ["C", "4e", 0.4084, 0.1584, 0.9373], ["C", "4e", 0.3943, 0.7001, 0.9713], ["N", "4e", 0.0998, 0.5168, 0.3786], ["N", "4e", 0.2805, 0.1512, 0.0071], ["N", "4e", 0.4072, 0.2425, 0.0667], ["N", "4e", 0.3837, 0.7493, 0.5524], ["H", "4e", -0.0052, 0.6884, 0.1877], ["H", "4e", 0.0137, 0.6309, 0.9328], ["H", "4e", 0.1755, 0.1731, 0.1682], ["H", "4e", 0.2415, 0.5821, 0.8607], ["H", "4e", 0.2233, 0.4717, 0.9554], ["H", "4e", 0.3698, 0.5277, 0.1591], ["H", "4e", 0.4259, 0.6433, 0.7233]], "relaxed_in": "r²SCAN+rVV10", "starting_structure": "a measured one from the Crystallography Open Database"}, "values": {"refractive_index_at_long_wavelengths": 1.85, "electronic_permittivity": 3.43, "refractive_index_at_589_nm": 1.9, "refractive_index_at_589_nm_by_polarisation": {"along b": 1.78, "nearly perpendicular to the bc plane": 1.86, "at 3° from c": 2.06}, "birefringence_at_long_wavelengths": 0.246, "birefringence_at_589_nm": 0.28, "abbe_number": 22, "onset_of_direct_absorption_at_1_per_μm_eV": 4.05, "onset_above_band_gap_eV": 0.69, "onset_of_direct_absorption_at_10_per_μm_eV": 4.31, "direct_absorption_at_589_nm_per_μm": 0, "efficiency_of_an_ideal_solar_cell_0.5_μm_thick_by_direct_absorption_percent": 0.4}, "ground_state": {"method": "r²SCAN+rVV10", "program": "dft", "energy_above_hull_meV_per_atom": 197, "magnetic_order": "ferromagnetic", "kind_of_order_is_decided_in_this_method": false}, "notes_on_the_results": {"notes": ["Every transition is moved up by 1.49 eV, which makes the least direct gap 3.36 eV, as in HSE06. That is also its band gap.", "The transition across r²SCAN+rVV10's least direct gap, at the zone-boundary point k = (0.5, 0, 0), is forbidden or nearly so: its Kane energy 2|p|²/m is under 0.01 eV. The first transition at that point whose mean Kane energy is 1 eV or more lies 1.50 eV higher.", "Direct absorption that is under 1 per μm, but can still matter in a thick piece, begins at the least direct gap of 3.36 eV.", "Some polarisation reaches 1 per μm at 3.44 eV, and each has done so by 4.08 eV. But they don't all reach it at once until 4.24 eV.", "Up to 10 eV, the mean ε₂, smoothed by 0.1 eV, has 5 peaks, of which the lowest in energy and the most prominent are 1.5 at 4.4 eV, 4.1 at 5.1 eV, 3.6 at 5.5 eV and 3.6 at 7.1 eV.", "The remaining notes are on the crystal's structure and ground state.", "Its volume ends 7% smaller and its cell's b ends 7% shorter than in the measured structure from which it began. The calculation leaves out thermal and zero-point expansion.", "The magnetic order is undecided, since the lowest states are too close to rank with confidence."]}, "run_times": {"this_property": ["HSE06 single point with band energies (78 atoms, 18 k-points, bands at 7 k-points, spin-polarised): 51 s on 32 vCPUs (AMD EPYC).", "r²SCAN+rVV10 single point with independent-particle optics (78 atoms, 60 k-points, 30-point k-mesh for the optics, 316 bands, k·p interpolation between the k-points, spin-polarised): 3.7 min on 16 vCPUs (Intel Xeon).", "r²SCAN+rVV10 single point with independent-particle optics (78 atoms, 60 k-points, 1 k-point for the optics, 99 empty bands, spin-polarised): 5.5 min on 16 vCPUs (Intel Xeon).", "Together these used 2.9 vCPU-hours."]}}